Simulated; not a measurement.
{"material": "amorphous Al₃₆Na₃₁Si₁₇Zr₁₆ oxide", "nominal_atomic_percent": {"Al": 15.29, "Na": 13.16, "O": 57.54, "Si": 7.22, "Zr": 6.79}, "how_its_cells_were_made": "The learned potential PET-MAD-S 1.6 cooled 6 melts of about 98 atoms (starting temperature 3300 to 3700 K) at 73 to 82 K/ps, with its pressure corrected to DFT's, to 45% of their starting temperature, and then to 300 K in a few ps. VASP, in r²SCAN+rVV10 without spin, then relaxed each glass's atoms and volume at 0 K. Springs kept the hot anions from pairing. So fast a quench leaves more disorder than a real glass has, and the composition may really crystallise or unmix.", "cell": "Number 5 of 6. One cell's values scatter about the glass's.", "atoms_in_the_cell": {"Al": 15, "Na": 13, "O": 57, "Si": 7, "Zr": 7}, "structure": {"method": "A learned potential's quench, last relaxed in r²SCAN+rVV10 by our DFT code.", "cubic_cell_side_angstrom": 10.824, "positions_angstrom": {"Al": [[1.26, 1.42, 9.64], [4.57, 4.02, 2.44], [1.58, 8.14, 3.04], [7.59, 8.18, 6.1], [5.01, 0.99, 2.65], [6.71, 8.33, 3.07], [9.15, 5.75, 10.67], [3.25, 4.36, 5.23], [0.31, 0.79, 4.79], [5.89, 2.72, 6.24], [3.79, 5.73, 10.32], [2.04, 5.38, 1.7], [10.31, 4.2, 2.28], [5.65, 10.22, 5.71], [10.32, 2.2, 7.46]], "Na": [[6.2, 8.04, 8.7], [2.03, 1.99, 2.4], [8.03, 9.27, 0.6], [10.12, 0.87, 1.64], [2.66, 2.02, 7.03], [0.79, 6.42, 5.18], [6.59, 0.43, 8.49], [8.13, 2.09, 4.05], [9.07, 6.55, 3.2], [1.13, 4.85, 8.78], [3.94, 7.23, 4.37], [8.32, 5.1, 7.4], [8.58, 10.78, 6.77]], "O": [[10.6, 2.3, 4.13], [2.1, 8.67, 1.43], [6.94, 3.68, 5.16], [4.63, 10.79, 4.06], [2.48, 0.38, 8.79], [3.72, 10.24, 6.25], [1.99, 6.33, 0.11], [8.27, 0.82, 0.08], [7.88, 7.04, 10.8], [6.14, 8.71, 4.69], [10.75, 0.54, 10.25], [2.63, 8.6, 9.89], [5.89, 8.98, 1.7], [4.85, 7.1, 0.01], [1.58, 3.83, 5.23], [1.16, 3.94, 1.95], [2.03, 0.68, 4.5], [4.23, 3.17, 5.99], [2.06, 6.48, 3.04], [3.96, 7.91, 7.53], [10.23, 10.63, 3.65], [6.54, 6.56, 2.79], [3.34, 5.65, 8.61], [6.61, 9.43, 6.99], [6.41, 3.29, 7.87], [9.97, 5.64, 1.36], [0.8, 2.64, 8.51], [4.86, 10.1, 9.73], [8.9, 9.8, 9.13], [5.9, 2.22, 10.31], [5.37, 4.8, 9.94], [5.37, 5.95, 6.55], [7.9, 4.46, 10.76], [0.0, 8.22, 10.58], [8.41, 8.8, 2.85], [3.69, 4.88, 1.16], [8.96, 9.12, 5.41], [8.34, 7.51, 7.6], [6.68, 1.37, 2.39], [9.17, 2.91, 1.94], [8.99, 1.52, 8.43], [4.09, 2.44, 2.79], [4.01, 2.72, 8.85], [10.01, 3.6, 6.41], [4.16, 0.2, 1.28], [6.24, 4.11, 1.89], [2.87, 5.93, 6.05], [4.34, 4.98, 3.92], [0.83, 8.5, 7.65], [2.29, 1.82, 0.14], [6.31, 1.03, 6.03], [2.63, 8.98, 4.16], [7.81, 6.61, 5.23], [10.01, 6.0, 9.16], [10.75, 0.83, 6.46], [10.21, 4.8, 4.01], [10.79, 8.1, 3.7]], "Si": [[10.82, 3.66, 4.98], [3.17, 10.4, 4.7], [3.91, 6.31, 7.24], [5.47, 3.37, 9.17], [9.58, 9.17, 3.93], [1.53, 7.94, 0.06], [9.24, 0.48, 9.67]], "Zr": [[6.46, 5.86, 0.73], [4.32, 9.1, 0.54], [7.47, 2.58, 0.99], [6.33, 5.46, 4.76], [9.91, 8.0, 8.66], [3.98, 1.16, 10.22], [2.6, 9.31, 7.96]]}}, "density": {"method": "The volume that VASP's r²SCAN+rVV10 gave after the learned potential's quench.", "known_error": "It was 4% from the measured density (root mean square) in 45 oxide glasses and dense films.", "g_per_cm3": 3.21}, "thermal_conductivity": {"method": "Calculated by the harmonic theory of Allen and Feldman, in r²SCAN+rVV10 without spin, by our plane-wave PAW DFT code. That relaxed the cell's atoms again at its volume, to 0.003 eV/Å, and found its force constants by perturbation theory, at 500 eV and Γ. They were interpolated to 4×4×4 wavevectors, with the long-ranged forces of the Born charges. A mode's diffusivity sums its couplings to the others by the heat flux, and we gave that sum's delta function a Gaussian's standard deviation of 1.2 meV, which is four spacings of the lower half of the modes. The modes have Bose–Einstein statistics, and the structure is frozen at every temperature. Anharmonicity, the long free paths of sound waves, any electrons' heat and a film's interfaces are left out.", "known_error": "It usually reads low, and it failed its check on films. For about 55 bulk oxide glasses at room temperature, it gave a median 0.8 of the measured value, and 0.65 to 1.1 for eight in ten. About a quarter of those were measured as diffusivities, which we multiplied by our own heat capacities. For 19 oxide and nitride films the median was 0.8 too, but that range was 0.5 to 1.6, and it predicted the changes between one laboratory's films no better than assuming none. In–Zn and In–Ga–Zn oxides read 0.45 to 0.75, and no oxide of Hf or Zr could be checked. Other temperatures are nearly unchecked, and the cold values can be much lower still, as Si₃N₄'s was at 100 K.", "at_300_k_w_per_m_k": 0.84, "along_x_y_and_z_at_300_k_w_per_m_k": [0.837, 0.862, 0.822], "by_temperature_w_per_m_k": {"100 K": 0.433, "150 K": 0.596, "200 K": 0.706, "250 K": 0.784, "300 K": 0.84, "400 K": 0.914, "500 K": 0.958, "600 K": 0.985}}, "dielectric_response": {"method": "Perturbation theory in r²SCAN+rVV10 by our DFT code, on a shifted 2×2×2 mesh, with the ions' part from the harmonic modes at Γ. One soft mode can dominate that part in a cell.", "known_error": "These weren't themselves checked against measurements. In 356 oxide cells both constants were a median 2% above those of a method in VASP, whose static constant erred by about 25% against measured oxides. That one was 1.6 to 1.8 times too high for five of nine films with much La or Zr, and only 0.4 to 0.6 of the four highest measured constants, those of Nb₂O₅, SrTa₂O₆, LaLuO₃ and a bismuth borate.", "electronic_dielectric_constant": 2.81, "static_dielectric_constant": 8.6, "mean_born_charges_e": {"Al": 2.66, "Na": 1.1, "O": -1.87, "Si": 3.08, "Zr": 4.38}}, "run_times": ["r²SCAN+rVV10 relaxation, perturbation theory with a field and Allen–Feldman sums in our DFT code (99 atoms): 394 s on 16 vCPUs (AMD EPYC)."]}